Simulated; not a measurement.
{"formula": "ScPdSb", "space_group": "F-43m", "property": "point defect", "of": {"defect": "Sb vacancy"}, "method": {"name": "HSE06 supercell at one k-point, with the atoms held where r²SCAN left them after a search in PBEsol, and corrected for its size", "program": "VASP 6.6.1, with our DFT code for the band gap and the permittivities, our DFT code for the step to the valence-band top, and pydefect 0.10.1 for the correction", "known_error": "This sort of defect wasn't checked systematically, but donors' levels deeper than 0.1 eV were 0.3 eV from measured ones on average, and anion vacancies' 0.5 eV. Any check of this hybrid's levels against measurement, here or in the notes, used r²SCAN's step from the supercell's highest filled level to the valence-band top. None was repeated with the hybrid's own step, which is used here. That step is calculated in our DFT code, and is taken to be the same in VASP."}, "notes": ["This method has missed carriers that trap themselves on low-spin Co in its oxides, so it may miss one on Pd here, and a level near a band edge may in truth be deeper.", "Each charge's spin was chosen at a k-point that splits degenerate levels, and in PBEsol unless another came close there, so a higher one may be the true one."], "caution": "Some of these results are doubtful; see the notes after them.", "values": {"host_band_gap_eV": 0.47, "stable_charges": [1, 0], "further_charges_may_be_stable": true, "transition_levels": [{"charges": "+1/0", "above_valence_band_eV": null, "below_conduction_band_eV": null}]}, "structure": {"cell": {"a": 6.342}, "sites": [["Sc", "4a", 0, 0, 0], ["Pd", "4c", 0.25, 0.25, 0.25], ["Sb", "4b", 0.5, 0.5, 0.5]], "relaxed_in": "r²SCAN", "starting_structure": "a calculated one from the Materials Project"}, "ground_state": {"method": "r²SCAN", "program": "our DFT code", "energy_above_hull_meV_per_atom": 0, "magnetic_order": "none"}, "notes_on_the_results": {"notes": ["Charges from +3 to −3 were calculated, in a supercell of 48 atoms whose images lie 11.0 Å apart. There, at one mean-value k-point, away from Γ, VASP relaxed 17 defect structures with PBEsol, and then, with r²SCAN, the best at each charge that the defect held. A relaxation stops, often at its first step in the second functional, once it is predicted to gain under 4 meV more in the first or 8 meV in the second, and that gain is counted. One that runs out of steps may have up to 50 meV left. The size correction (after Kumagai and Oba) uses a static permittivity of 19.4.", "VASP then ran HSE06 on four of the defect's structures and on the perfect cell, with the atoms held. Those are the states that were stable in r²SCAN or might become so, and the hybrid hasn't tested any other charge. The valence-band top is the perfect cell's highest level, moved by HSE06's own step from its k-point to the true top, and the gap of 0.5 eV is HSE06's by our DFT code. These values leave out spin–orbit coupling, which narrows the ground state's gap by 0.06 eV. The step from the perfect cell's highest filled level to the valence-band top is 0.63 eV, by two HSE06 runs in our DFT code on r²SCAN's structures: the perfect supercell at its one k-point, and the crystal's own cell on a k-mesh. Having only one k-point shifts that level, usually downwards through the exact exchange, and counting the step from it cancels that error.", "A carrier is widely spread in the hybrid. In so small a cell its exchange with itself and the size correction then make its level too deep, so that isn't settled. In our tests such acceptors came out 0.15 to 0.35 eV deeper than measured.", "A charge of −1 isn't counted, since its last carriers may belong to the host, and stay near the defect only in so small a cell. But it may be a real state of the defect.", "As the Fermi level rises through the gap, the defect's charge seems to go from +1 to 0, then −1. (+1/0) isn't settled, and came out 0.22 eV above the valence-band top and 0.25 eV below the conduction-band bottom.", "Counting from the valence-band top, the study from r²SCAN's energies, in the same gap, has (+1/0) at 0.11 eV.", "At a charge of +1, its 4 nearest Pd (at first 2.75 Å away) move about 0.05 Å outwards, and its 6 nearest Sc (at first 3.17 Å away) move about 0.05 Å outwards. At a charge of 0, with one unpaired electron and 59% of the atoms' spin on five Sc, its 4 nearest Pd (at first 2.75 Å away) move about 0.05 Å outwards, and its 6 nearest Sc (at first 3.17 Å away) move by under 0.05 Å on average. At a charge of −1, with two unpaired electrons and 63% of the atoms' spin on five Sc, its 4 nearest Pd (at first 2.75 Å away) move about 0.05 Å outwards, and its 6 nearest Sc (at first 3.17 Å away) move about 0.05 Å inwards.", "At a charge of 0 a carrier has a wide orbital, which in so small a cell gains up to 0.13 eV too much by exchange with itself, so it may be bound that much less.", "Separate calculations, on this crystal or similar ones, suggest that, at a charge of −3, the vacancy may have a lower structure than this search found, in which an atom of another element has left its own site for the empty one. So the values that this is estimated to change most aren't given, and others may be off by some tenths of an eV. The other values and notes are for the structures that were found, which may persist behind a barrier that wasn't calculated.", "The remaining notes are on the crystal's structure and ground state.", "Without spin–orbit coupling, a narrow gap in r²SCAN of a compound of Sb, Te, Hg or Tl can be too wide as well as too narrow."]}, "run_times": {"this_property": ["Our DFT code, r²SCAN single point (3 atoms, 5×5×5 k-mesh): 5 s on 4 vCPUs (AMD EPYC).", "Our DFT code, HSE06 single point with band energies (3 atoms, 6×6×6 k-mesh, bands at 1 k-point): 17 s on 16 vCPUs (AMD EPYC).", "Our DFT code, r²SCAN single point with band energies (3 atoms, 7×7×7 k-mesh, bands at 4 k-points): 6 s on 4 vCPUs (AMD EPYC).", "Our DFT code, r²SCAN DFPT Γ-point phonons, permittivity and Born charges with their ground state (3 atoms, 7×7×7 k-mesh, further k-points of its own for the field's response): 25 s on 4 vCPUs (AMD EPYC).", "pydefect, finite-size charge corrections, 23 runs: 2 to 3 s each on 4 vCPUs, summing to 51 s.", "Our DFT code, HSE06 single point of the perfect supercell for the step to the valence-band top (48 atoms, 1 k-point): 14 s on 16 vCPUs (Intel Xeon).", "Our DFT code, HSE06 single point with band edges for the step to the valence-band top (3 atoms, 392 k-points): 8 s on 16 vCPUs (Intel Xeon).", "Its runs, timed or not, include those on the perfect crystal, and the semilocal search for the defect's structures."]}}